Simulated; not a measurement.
{"formula": "MgF2", "space_group": "Imma", "property": "electric field gradients and quadrupole couplings", "method": {"name": "r²SCAN", "program": "dft", "known_error": "In our tests on 74 crystals, 83 quadrupole couplings of various elements lay typically 10% from the measured ones, and within 25% four times in five, though small ones can be far off."}, "notes": ["The gradients are for atoms at rest. Vzz is the tensor's principal value of largest size. A coupling is the size of eQVzz/h, for the isotope's tabulated quadrupole moment Q (Stone, IAEA, INDC(NDS)-0833, 2021). A site's number counts its element's sites in the structure's order.", "The remaining notes are on the crystal's structure and ground state.", "The gap of a halide in r²SCAN is typically 25 to 35% too narrow, by our tests."], "structure": {"cell": {"a": 3.861, "b": 6.355, "c": 8.817}, "sites": [["Mg", "4e", 0, 0.25, 0.1109], ["F", "4a", 0, 0, 0], ["F", "4e", 0, 0.25, 0.3383]], "relaxed_in": "r²SCAN", "starting_structure": "a calculated one from the Alexandria database"}, "values": {"sites": {"Mg": {"Vzz_1e21_V_per_m2": -0.74, "asymmetry": 0.25, "Vzz_axis": "along b", "isotope": "25Mg", "quadrupole_coupling_size_MHz": 3.56, "highest_NQR_line_MHz": 1.05}, "F1": {"Vzz_1e21_V_per_m2": 5.3, "asymmetry": 0.43}, "F2": {"Vzz_1e21_V_per_m2": -3.22, "asymmetry": 0.72}}}, "measured": ["Measured on MgF2 (P42/mnm): field gradient asymmetry 0.32 (for Mg, at the Mg site, by nuclear magnetic resonance, on a powder).", "Measured on MgF2 (P42/mnm): quadrupole coupling 3.51 MHz (for Mg, for ²⁵Mg, by nuclear magnetic resonance, on a powder)."], "ground_state": {"method": "r²SCAN", "program": "dft", "energy_above_hull_meV_per_atom": 161, "magnetic_order": "none"}, "notes_on_the_results": {"notes": ["The remaining notes are on the crystal's structure and ground state.", "The crystal lies 161 meV per atom above another structure of this formula, one from the Materials Project in space group P4_2/mnm."]}, "run_times": {"this_property": ["r²SCAN single point with electric field gradients (6 atoms, 360 k-points): 5 s on 4 vCPUs (AMD EPYC)."]}}